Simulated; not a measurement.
{"formula": "Cs2SrI2Cl2", "space_group": "I4/mmm", "property": "band gap", "method": {"name": "HSE06, without phonons or spin–orbit coupling, but for the values that name the coupling", "program": "dft"}, "notes": ["The change that spin–orbit coupling makes to the gap is from HSE06 made self-consistent with it."], "structure": {"cell": {"a": 5.622, "c": 19.114}, "sites": [["Cs", "4e", 0, 0, 0.3682], ["Sr", "2a", 0, 0, 0], ["I", "4e", 0, 0, 0.1696], ["Cl", "4c", 0, 0.5, 0]], "relaxed_in": "r²SCAN+rVV10", "starting_structure": "a calculated one, made by putting other elements into a structure from the Materials Project or the Crystallography Open Database and relaxing it with the learned potential PET-OMat"}, "values": {"band_gap_eV": 5.26, "gap_type": "direct", "valence_top_at": "Γ", "conduction_bottom_at": "Γ", "least_direct_gap_eV": 5.26, "band_gap_with_spin_orbit_eV": 4.93, "least_direct_gap_with_spin_orbit_eV": 4.93}, "ground_state": {"method": "r²SCAN+rVV10", "program": "dft", "energy_above_hull_meV_per_atom": 22, "band_gap_eV": 4.79, "band_gap_with_spin_orbit_eV": 4.49, "magnetic_order": "none"}, "notes_on_the_results": {"on_the_method": {"known_error": "In our tests on ten ionic halides to which it gave 4 to 6 eV, HSE06 was 1.1 to 2.6 eV narrower than the measured band gap."}}, "run_times": {"this_property": ["HSE06 single point with band energies (7 atoms, 25 k-points, bands at 4 k-points): 7 s on 16 vCPUs (AMD EPYC).", "HSE06 single point (7 atoms, 3×3×3 k-mesh): 10 s on 16 vCPUs (Intel Xeon).", "HSE06+SOC single point (7 atoms, 3×3×3 k-mesh): 36 s on 16 vCPUs (Intel Xeon).", "Together these used 14 vCPU-minutes."]}}